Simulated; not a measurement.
{"formula": "PbI2", "space_group": "P6_3mc", "property": "lattice thermal conductivity", "of": {"temperature_K": 600}, "method": {"name": "the phonons' Boltzmann equation with three-phonon, four-phonon and isotope scattering, and wave-like tunnelling between branches, on forces from r²SCAN+rVV10", "program": "The DFT code, phono3py 4.13 and FourPhonon 1.3, with our own scripts for the force constants", "known_error": "In our tests near 300 K, some in PBEsol, crystals that were too anharmonic for this method or had imaginary modes came out at 0.3 to 4 times the measured value."}, "notes": ["An element's sites are numbered in the order in which the structure lists them.", "Wavevectors q are in the reciprocal axes of the conventional cell.", "The vibrations are calculated without spin–orbit coupling, which can shift them with such heavy atoms.", "The remaining notes are on the crystal's structure and ground state.", "Without spin–orbit coupling, the gap in r²SCAN+rVV10 of a halide of Tl or Pb is typically about 10% too narrow.", "With spin–orbit coupling a gap in r²SCAN+rVV10 is usually too narrow, so it needn't be nearer the real one than the gap without."], "caution": "Some of these results are doubtful; see the notes after them.", "structure": {"cell": {"a": 4.559, "c": 14.138}, "sites": [["Pb", "2b", "1/3", "2/3", 0], ["I", "2a", 0, 0, 0.1331], ["I", "2b", "1/3", "2/3", 0.3669]], "relaxed_in": "r²SCAN+rVV10", "starting_structure": "a measured one from the Crystallography Open Database"}, "values": {"conductivity_W_per_m_K": null}, "ground_state": {"method": "r²SCAN+rVV10", "program": "dft", "energy_above_hull_meV_per_atom": 0, "magnetic_order": "none"}, "notes_on_the_results": {"notes": ["The conductivity isn't settled, since in displacements as large as thermal motion's at 600 K the cubic forces are 38.7% of the harmonic ones, and we trust force constants of the lattice at rest only up to 30%. The fitted force constants give no imaginary phonon.", "Its phonons' widths are on average 12.4% of their frequencies, where we trust this perturbation theory only up to 8%. Without four-phonon scattering, whose calculated rates are unsure once they are so high, the mean width would be 6.4%. Much of the heat would pass by tunnelling between modes, which this method overestimates in a crystal of weakly bound layers, chains or molecules. The solution itself came to 0.34 W/(m K), as a mean over directions. That and the figures below may be far off, and count as no values. In our tests, crystals that were too anharmonic mostly came out at 0.4 to 0.9 times their measured conductivities, but CuI at 4 times. The force constants were fitted to the forces in 124 randomly displaced supercells, with Born charges found by perturbation theory with r²SCAN.", "By direction, the solution came to 0.41 W/(m K) in the plane of a and b, and 0.20 along c. The lowest isn't settled, since much of it is tunnelling between modes, which this method overestimates across weakly bound layers or chains.", "The heat capacity is 0.97 MJ/(m³ K). In displacements as large as classical thermal motion's, the cubic forces are 39% of the harmonic ones. The strongest bonds set that figure, which says little of a loosely held atom. Over all the modes, most of which carry little heat, the phonons' widths are on average 12.4% of their frequencies, and would be 6.4% without four-phonon scattering. Four-phonon collisions make 33% of the scattering of those that carry the heat.", "Half of the heat is carried by phonons below 22 cm⁻¹, and nine tenths below 86, in a spectrum that reaches 125 and whose widest gap runs from 48 to 58. Half is carried by free paths of over 4.9 nm, in modes that hold 2.4% of the heat capacity. Half is carried by phonons that are faster than 1.0 km/s, and half by those that live longer than 4.3 ps. These medians follow whichever modes still carry the heat, so more scattering can raise them.", "By frequency, in steps of 10 cm⁻¹ from zero, the shares of the heat are 22, 23, 18, 16, 3, 0, 2, 3, 5 and 3%, with 3% above 100. By branch, counted from the lowest at each wavevector, the first 6 carry 12, 18, 22, 12, 12 and 8%, and the other 12 together 17%.", "These are the 8 modes with the largest shares of the heat on this mesh of 1,805 wavevectors, each with its number of equivalent wavevectors, its frequency, speed and lifetime, and their joint share: branch 3 at q = (1/19, 0, 0), ×6, 10 cm⁻¹, 2.0 km/s, 44 ps, 6.3%; branch 2 at q = (1/19, 0, 1/5), ×12, 7 cm⁻¹, 1.0 km/s, 44 ps, 3.1%; branch 2 at q = (1/19, 0, 0), ×6, 5 cm⁻¹, 1.0 km/s, 71 ps, 2.7%; branch 3 at q = (1/19, 0, 1/5), ×12, 12 cm⁻¹, 1.8 km/s, 11 ps, 2.5%; branch 14 at q = (1/19, 0, 1/5), ×12, 86 cm⁻¹, 6.8 km/s, 1.1 ps, 2.3%; branch 1 at q = (1/19, 0, 1/5), ×12, 6 cm⁻¹, 0.99 km/s, 26 ps, 1.7%; branch 1 at q = (1/19, 0, 0), ×6, 4 cm⁻¹, 1.2 km/s, 33 ps, 1.6%; branch 5 at q = (2/19, 1/19, 1/5), ×24, 25 cm⁻¹, 1.6 km/s, 6.8 ps, 1.6%. The modes nearest Γ also stand for the longer waves that the mesh misses, so their shares, and those of the lowest frequencies, depend on the mesh. The four-phonon rates are sampled at random, so the lifetime and share of a mode that is scattered mostly that way can be far off.", "It would be 48% higher without four-phonon scattering, the same with one isotope of each element, and 3% lower by relaxation times, which treat every collision as resisting the flow. Tunnelling between modes gives 23% of it, or 0.08 W/(m K), which is left out of the shares of the heat above. Our own correction for the longest sound waves, which phono3py's mesh samples poorly, gives 6% of the conductivity. In grains of 100 nm, whose walls scatter every phonon, it is 0.31 W/(m K), or 91% as much. That includes 0.08 W/(m K) of tunnelling, which was calculated again with the walls' scattering added to the modes' widths. Of the heat in those grains, tunnelling aside, half is carried below 25 cm⁻¹ and nine tenths below 86, and the lowest three branches carry 47%. Tunnelling isn't calculated again for the mean values without four-phonon scattering and with one isotope of each element, but is held at 0.08 W/(m K).", "By the fitted force constants, the lowest optical mode at Γ is 15 cm⁻¹, moving the atoms mostly perpendicular to c, with 53% of its kinetic energy on Pb and 47% on I (24% on I2 and 24% on I1); and the lowest mode of the waves that double the cell, at A, is 11 cm⁻¹, moving the atoms mostly perpendicular to c, with 51% of its kinetic energy on I (26% on I1 and 26% on I2) and 49% on Pb. Under 40 cm⁻¹ the fit can be off by tens of cm⁻¹, and can hide a weak instability. A mode can be low because its atoms are heavy, so these shares needn't show which atom is held most loosely.", "At 600 K its phonons are strongly damped. Heat then also shifts their frequencies, which is left out, and can change the value by a third or more.", "A separate calculation of its harmonic spectrum, by frozen waves, found no imaginary mode at its own wavevectors."]}, "run_times": {"this_property": ["Drawing of randomly displaced supercells: 1 s on 4 vCPUs (AMD EPYC).", "r²SCAN+rVV10 single point, 124 runs: from 10 s (18 atoms, 3 k-points) to 32 s (24 atoms, 6 k-points) on 4 vCPUs (Intel Xeon), summing to 41 min.", "r²SCAN+rVV10 single point, 4 runs: from 9 s (30 atoms, 8 k-points) to 16 s (18 atoms, 16 k-points) on 16 vCPUs, summing to 52 s.", "r²SCAN DFPT permittivity and Born charges with their ground state (6 atoms, 72 k-points, further k-points of its own for the field's response): 35 s on 4 vCPUs (Intel Xeon).", "phono3py and FourPhonon, phonon Boltzmann transport with three-phonon scattering and randomly sampled four-phonon processes, after a fit of force constants to given forces (6 atoms, 1,805 three-phonon q-points): 3.7 min on 16 vCPUs (AMD EPYC).", "Together these used 4.0 vCPU-hours."]}}